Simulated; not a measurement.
{"formula": "Si", "space_group": "Fd-3m", "property": "Seebeck coefficient against doping and temperature", "of": {"carriers": "electrons"}, "method": {"name": "Boltzmann equation at a constant relaxation time, on r²SCAN's bands with spin–orbit coupling", "program": "The DFT code and BoltzTraP2 26.3.1", "known_error": "In our tests on 18 doped crystals with gaps under 1 eV in r²SCAN, it missed 76 measured coefficients by 24 μV/K in the median, and nine in ten by under 100."}, "notes": ["BoltzTraP2 interpolated the bands from 388 k-points that symmetry leaves distinct, and misses further points near the edges by about 2 meV.", "Each mass is that of one parabolic band with as many electrons and the same conductivity or Seebeck coefficient. Those are of the electrons alone, and count the undoped crystal's own among them.", "While one sign of carrier conducts, the coefficient depends on how the relaxation time changes with energy, and not on its length. The second set of values has scattering in proportion to the density of states, which in doped crystals missed measurements by more, nearly always falling short, and sometimes had the wrong sign.", "Doping only moves the Fermi level in the static crystal's bands, which is crude at 10²¹ per cm³. Phonon drag and polarons are left out, and whether the crystal can be so doped or so heated isn't calculated."], "caution": "Some of these results are doubtful; see the notes after them.", "structure": {"origin_choice": 2, "cell": {"a": 5.444}, "sites": [["Si", "8a", 0.125, 0.125, 0.125]], "relaxed_in": "r²SCAN", "starting_structure": "a measured one from the Crystallography Open Database"}, "values": {"net_doping_per_cm3": [1e+18, 1e+19, 1e+20, 1e+21], "seebeck_coefficient_microvolt_per_K": {"300 K": [-504, -308, -133, -46], "600 K": [-600, -407, -220, -87], "900 K": [-242, -454, -279, -122]}, "seebeck_coefficient_with_scattering_by_density_of_states_microvolt_per_K": {"300 K": [-449, -255, -88, -27], "600 K": [-536, -344, -158, -52], "900 K": [-173, -384, -213, -78]}, "conductivity_over_relaxation_time_1e18_per_ohm_m_s": {"300 K": [0.1, 1.0, 9.5, 78], "600 K": [0.092, 0.91, 8.9, 78], "900 K": [0.22, 0.88, 8.5, 78]}, "undoped_seebeck_coefficient_microvolt_per_K": {"600 K": -55, "900 K": -35}, "undoped_seebeck_coefficient_with_scattering_by_density_of_states_microvolt_per_K": {"600 K": -9, "900 K": 17}, "undoped_conductivity_over_relaxation_time_1e18_per_ohm_m_s": {"600 K": 0.0092, "900 K": 0.2}, "undoped_carriers_of_each_sign_per_cm3": {"600 K": 5.3e+16, "900 K": 1.2e+18}, "fermi_level_above_the_conduction_band_bottom_eV": {"300 K": [-0.09, -0.02, 0.06, 0.27], "600 K": [-0.23, -0.11, 0.02, 0.26], "900 K": [-0.36, -0.22, -0.03, 0.24]}, "conductivity_mass_in_electron_masses": {"300 K": [0.28, 0.28, 0.3, 0.36], "600 K": [0.31, 0.31, 0.32, 0.36], "900 K": [0.33, 0.33, 0.33, 0.36]}, "seebeck_mass_in_electron_masses": {"300 K": [1.1, 1.1, 1.1, 1.5], "600 K": [1.2, 1.2, 1.2, 1.5], "900 K": [1.3, 1.3, 1.3, 1.5]}, "highest_power_factor_over_relaxation_time_1e10_W_per_m_K2_s": {"300 K": 17, "600 K": 59, "900 K": 120}, "doping_at_that_power_factor_per_cm3": {"300 K": 1e+20, "600 K": 1e+21, "900 K": 1e+21}, "seebeck_coefficient_at_that_power_factor_microvolt_per_K": {"300 K": -133, "600 K": -87, "900 K": -122}, "with_a_coefficient_of_at_least_100_microvolt_per_K": {"highest_power_factor_over_relaxation_time_1e10_W_per_m_K2_s": {"600 K": 59}, "doping_at_that_power_factor_per_cm3": {"600 K": 7e+20}, "seebeck_coefficient_at_that_power_factor_microvolt_per_K": {"600 K": -100}}, "gap_of_these_bands_eV": 0.76}, "ground_state": {"method": "r²SCAN", "program": "dft", "energy_above_hull_meV_per_atom": 0, "magnetic_order": "none"}, "notes_on_the_results": {"notes": ["The undoped crystal's own electrons and holes change the coefficient by 10 μV/K or more up to 10¹⁹ per cm³ at 900 K, and the second set's often at heavier doping and lower temperature too. Those values hang on the gap, and on giving electrons and holes the same relaxation time. r²SCAN usually makes a gap too narrow. HSE06 gives these bands a gap of 1.13 eV.", "The bands have a gap of 0.76 eV, against a gap of 0.77 eV without spin–orbit coupling.", "Within 0.3 eV of their bottom, the conduction bands have minima at a point near k = (0.83, 0, 0) (6 valleys). Here k is in the reciprocal axes of the conventional cell. Valleys with a barrier of under 15 meV between them count as one.", "The undoped values hang on the gap, and the coefficient above all on the assumption that electrons and holes have the same relaxation time. At 900 K the two sets disagree even in its sign, so the bands alone don't settle it. At 600 K they hold only for a perfect crystal, since a real one's defects can outnumber so few carriers. At 300 K the gap is too wide for the sums to give them.", "The highest power factor is sought among the dopings of 10¹⁷ to 10²¹ per cm³ that give the coefficient the carriers' own sign, and leave the Fermi level within 0.5 eV of the gap. At 600 and 900 K it is still rising at one of those limits. At 600 K its coefficient is under 100 μV/K in size, so the carriers' own conduction of heat would leave a poor thermoelectric.", "The remaining notes are on the crystal's structure and ground state.", "At its size, the gap in r²SCAN is typically 20 to 40% too narrow, by our tests, and can be under half the real one."]}, "run_times": {"this_property": ["r²SCAN+SOC single point with band energies, 4 runs (2 atoms, 432 k-points): from 4 s (bands at 71 k-points) to 7 s (bands at 130 k-points) on 4 vCPUs, summing to 22 s.", "BoltzTraP2, band interpolation and Boltzmann transport (2 atoms, 5 bands, 388 irreducible k-points): 33 s on 4 vCPUs (AMD EPYC).", "BoltzTraP2, band interpolation and search for valleys (2 atoms, 5 bands, 388 irreducible k-points): 38 s on 4 vCPUs (AMD EPYC).", "Together these used 6.2 vCPU-minutes."]}}